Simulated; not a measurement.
{"series": "the step X• + HCl → X–Cl + H (X is the site's own atom), at the dangling bonds in a stack of HfSiO₄ on Si(001)", "what_changes": "the site", "about": "These values are gathered from the members' own records, and the series may have further members that aren't given here. A pair of members is compared in the methods that have both. The methods disagree on it if two put it in opposite orders, each by more than any stated margin, and it's otherwise too close to tell if one is within that margin. Signs are counted likewise. A percentage is null where the mean size is within the margin. Agreement between methods doesn't show that they're right.", "quantities": [{"quantity": "the reaction energy, in eV", "methods_and_checks": ["Plane-wave PAW DFT, with waves that fade out about a cutoff of 510 eV and end at 561, the one k-point (¼, ¼, ¼) and 0.01 eV of Gaussian smearing. A learned potential proposed each route, and r²SCAN and HSE06 each relaxed its ends and its elastic band, unless a member's note says otherwise. The other hybrids are single points on HSE06's path, and the other functionals on r²SCAN's. Each member has its own lowest route, so the partner atoms can differ, as well as what the series changes. A route has a start and an end. Each is this route's own local minimum, with the reactants or the products side by side, and their lowest form can lie well under it. A site alone was relaxed once from the clean stack's structure, with no search for lower forms. Against 10 measured activation energies of H₂'s reaction with dangling bonds and of the H's loss, with zero-point terms, HSE06 was 0.35 eV off on average (16% of their size). That missed our marks, but beat predicting no change between like cases. The others' mean misses were: HISS 0.36 eV (17%), r²SCAN 0.39 eV (18%). At the Si and Ge of a channel, its barriers counted from H₂ in the gas were on average 0.33 eV too low (21%), and its energies to free an H atom 0.48 eV too high (18%). Some of the measured barriers count from H₂ dissolved in the oxide, which could move that first error by 0.1 eV (6%) either way. Those are all in Si, SiGe, SiC or SiO₂, and no other material's, passivant's or step's energy was checked."], "members": [{"member": "a dangling bond on Si, backed by three Si, at H126, 0.5 Å into the Si from interface 2, the lower (001) face of Si under HfSiO₄", "note": "In HSE06 and r²SCAN the H that is given off ends bonded to Si3, and not as a free atom.", "HSE06": -1.32, "HISS": -1.48, "LC-ωPBE": -1.55, "r²SCAN": -1.32, "r²SCAN+rVV10": -1.3, "RPBE": -1.16}, {"member": "a dangling bond on Si, backed by two Si and one O, at H120, 0.6 Å into the Si from interface 2, the lower (001) face of Si under HfSiO₄", "note": "In r²SCAN the H that is given off ends bonded to Si21, and not as a free atom. In r²SCAN the program warned that an end may lie above its minimum, which would make the barrier from it too low. In r²SCAN the top still has the start's bonds unstretched. They change between other images, where a top of their own wasn't climbed, and could be higher. In r²SCAN the path dips at least 0.07 eV under its end on that side of the top, so the barrier from that dip is higher. The hybrids' values are single points on r²SCAN's path.", "HSE06": -0.27, "HISS": -0.24, "LC-ωPBE": -0.18, "r²SCAN": -0.29, "r²SCAN+rVV10": -0.27, "RPBE": -0.27}], "agreement": {"margin": 0.05, "all methods": {"on_each_member's_sign": {"agree": 2, "disagree": 0}, "on_each_pair's_order": {"agree": 1, "disagree": 0}}, "HISS against HSE06": {"on_each_member's_sign": {"agree": 2, "disagree": 0}, "on_each_pair's_order": {"agree": 1, "disagree": 0}, "mean_difference": -0.065, "mean_absolute_difference_as_percent_of_the_mean_size": 11.9, "mean_absolute_difference_in_changes_between_members_as_percent_of_their_mean_size": 18.1}, "LC-ωPBE against HSE06": {"on_each_member's_sign": {"agree": 2, "disagree": 0}, "on_each_pair's_order": {"agree": 1, "disagree": 0}, "mean_difference": -0.07, "mean_absolute_difference_as_percent_of_the_mean_size": 20.1, "mean_absolute_difference_in_changes_between_members_as_percent_of_their_mean_size": 30.5}, "r²SCAN against HSE06": {"on_each_member's_sign": {"agree": 2, "disagree": 0}, "on_each_pair's_order": {"agree": 1, "disagree": 0}, "mean_difference": -0.01, "mean_absolute_difference_as_percent_of_the_mean_size": 1.3, "mean_absolute_difference_in_changes_between_members_as_percent_of_their_mean_size": 1.9}, "r²SCAN+rVV10 against HSE06": {"on_each_member's_sign": {"agree": 2, "disagree": 0}, "on_each_pair's_order": {"agree": 1, "disagree": 0}, "mean_difference": 0.01, "mean_absolute_difference_as_percent_of_the_mean_size": 1.3, "mean_absolute_difference_in_changes_between_members_as_percent_of_their_mean_size": 1.9}, "RPBE against HSE06": {"on_each_member's_sign": {"agree": 2, "disagree": 0}, "on_each_pair's_order": {"agree": 1, "disagree": 0}, "mean_difference": 0.08, "mean_absolute_difference_as_percent_of_the_mean_size": 10.1, "mean_absolute_difference_in_changes_between_members_as_percent_of_their_mean_size": 15.2}}}, {"quantity": "the reaction energy between the separated reactants and products, in eV", "methods_and_checks": ["Plane-wave PAW DFT, with waves that fade out about a cutoff of 510 eV and end at 561, the one k-point (¼, ¼, ¼) and 0.01 eV of Gaussian smearing. A learned potential proposed each route, and r²SCAN and HSE06 each relaxed its ends and its elastic band, unless a member's note says otherwise. The other hybrids are single points on HSE06's path, and the other functionals on r²SCAN's. Each member has its own lowest route, so the partner atoms can differ, as well as what the series changes. A route has a start and an end. Each is this route's own local minimum, with the reactants or the products side by side, and their lowest form can lie well under it. A site alone was relaxed once from the clean stack's structure, with no search for lower forms. Against 10 measured activation energies of H₂'s reaction with dangling bonds and of the H's loss, with zero-point terms, HSE06 was 0.35 eV off on average (16% of their size). That missed our marks, but beat predicting no change between like cases. The others' mean misses were: HISS 0.36 eV (17%), r²SCAN 0.39 eV (18%). At the Si and Ge of a channel, its barriers counted from H₂ in the gas were on average 0.33 eV too low (21%), and its energies to free an H atom 0.48 eV too high (18%). Some of the measured barriers count from H₂ dissolved in the oxide, which could move that first error by 0.1 eV (6%) either way. Those are all in Si, SiGe, SiC or SiO₂, and no other material's, passivant's or step's energy was checked."], "members": [{"member": "a dangling bond on Si, backed by three Si, at H126, 0.5 Å into the Si from interface 2, the lower (001) face of Si under HfSiO₄", "note": "In HSE06 and r²SCAN the H that is given off ends bonded to Si3, and not as a free atom.", "HSE06": 0.73, "HISS": 0.64, "LC-ωPBE": 0.6, "r²SCAN": 0.64, "r²SCAN+rVV10": 0.42, "RPBE": 1.15}, {"member": "a dangling bond on Si, backed by two Si and one O, at H120, 0.6 Å into the Si from interface 2, the lower (001) face of Si under HfSiO₄", "note": "In r²SCAN the H that is given off ends bonded to Si21, and not as a free atom. In r²SCAN the program warned that an end may lie above its minimum, which would make the barrier from it too low. In r²SCAN the top still has the start's bonds unstretched. They change between other images, where a top of their own wasn't climbed, and could be higher. In r²SCAN the path dips at least 0.07 eV under its end on that side of the top, so the barrier from that dip is higher. The hybrids' values are single points on r²SCAN's path.", "HSE06": 0.93, "HISS": 0.8, "LC-ωPBE": 0.75, "r²SCAN": 0.86, "r²SCAN+rVV10": 0.62, "RPBE": 1.57}], "agreement": {"margin": 0.05, "all methods": {"on_each_member's_sign": {"agree": 2, "disagree": 0}, "on_each_pair's_order": {"agree": 1, "disagree": 0}}, "HISS against HSE06": {"on_each_member's_sign": {"agree": 2, "disagree": 0}, "on_each_pair's_order": {"agree": 1, "disagree": 0}, "mean_difference": -0.11, "mean_absolute_difference_as_percent_of_the_mean_size": 13.3, "mean_absolute_difference_in_changes_between_members_as_percent_of_their_mean_size": 20.0}, "LC-ωPBE against HSE06": {"on_each_member's_sign": {"agree": 2, "disagree": 0}, "on_each_pair's_order": {"agree": 1, "disagree": 0}, "mean_difference": -0.155, "mean_absolute_difference_as_percent_of_the_mean_size": 18.7, "mean_absolute_difference_in_changes_between_members_as_percent_of_their_mean_size": 25.0}, "r²SCAN against HSE06": {"on_each_member's_sign": {"agree": 2, "disagree": 0}, "on_each_pair's_order": {"agree": 1, "disagree": 0}, "mean_difference": -0.08, "mean_absolute_difference_as_percent_of_the_mean_size": 9.6, "mean_absolute_difference_in_changes_between_members_as_percent_of_their_mean_size": 10.0}, "r²SCAN+rVV10 against HSE06": {"on_each_member's_sign": {"agree": 2, "disagree": 0}, "on_each_pair's_order": {"agree": 1, "disagree": 0}, "mean_difference": -0.31, "mean_absolute_difference_as_percent_of_the_mean_size": 37.3, "mean_absolute_difference_in_changes_between_members_as_percent_of_their_mean_size": 0.0}, "RPBE against HSE06": {"on_each_member's_sign": {"agree": 2, "disagree": 0}, "on_each_pair's_order": {"agree": 1, "disagree": 0}, "mean_difference": 0.53, "mean_absolute_difference_as_percent_of_the_mean_size": 63.9, "mean_absolute_difference_in_changes_between_members_as_percent_of_their_mean_size": 110.0}}}]}